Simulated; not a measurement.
{"formula": "Bi2RhS4", "space_group": "C2/m", "property": "electric field gradients and quadrupole couplings", "method": {"name": "r²SCAN", "program": "dft", "known_error": "In our tests on 74 crystals, none a known magnet or with a U, 83 quadrupole couplings lay typically 10% from the measured ones, but small ones can be far off, and in four salts with nearly degenerate d orbitals Fe's Mössbauer splittings were mostly 1.6 to 3 times too large."}, "notes": ["The gradients are for atoms at rest. Vzz is the tensor's principal value of largest size. A coupling is the size of eQVzz/h, for the isotope's tabulated quadrupole moment Q (Stone, IAEA, INDC(NDS)-0833, 2021, and for Bi arXiv:2503.19488). A site's number counts its element's sites in the structure's order. The gradients are calculated with harder PAW data than usual, which can change the gradients at elements other than Bi by about a tenth.", "Spin–orbit coupling is left out, which can move the gradients at and beside Bi. In our tests it moved some heavy elements' by next to nothing, and Bi's in Bi₂Se₃ by over half.", "The gradients are those of the magnetic state, whose order, uneven filling of the orbitals or slight distortion can give a site a gradient or an asymmetry that the structure's symmetry forbids. Where it makes a site's atoms differ, the largest is given. An NQR line leaves out the hyperfine field of that order, which would split it.", "The remaining notes are on the crystal's structure and ground state.", "The magnetic orders were compared without spin–orbit coupling, which is strong on Rh, and can change which is lowest."], "caution": "The crystal's structure or ground state is in some doubt; see the notes after the results.", "values": {"sites": {"Bi1": {"Vzz_1e21_V_per_m2": -18.0, "asymmetry": 0.72, "Vzz_axis": "at 42° to its shortest bond (to S)", "isotope": "209Bi", "quadrupole_coupling_size_MHz": 184, "highest_NQR_line_MHz": 29.3}, "Bi2": {"Vzz_1e21_V_per_m2": -31.3, "asymmetry": 0.25, "Vzz_axis": "at 22° to its shortest bond (to S)", "isotope": "209Bi", "quadrupole_coupling_size_MHz": 319, "highest_NQR_line_MHz": 52.9}, "Rh1": {"Vzz_1e21_V_per_m2": 0.7, "asymmetry": 0.24}, "Rh2": {"Vzz_1e21_V_per_m2": 1.72, "asymmetry": 0.51}, "S1": {"Vzz_1e21_V_per_m2": -3.39, "asymmetry": 0.58, "isotope": "33S", "quadrupole_coupling_size_MHz": 5.69, "highest_NQR_line_MHz": 3.0}, "S2": {"Vzz_1e21_V_per_m2": 1.67, "asymmetry": 0.01, "isotope": "33S", "quadrupole_coupling_size_MHz": 2.81, "highest_NQR_line_MHz": 1.41}, "S3": {"Vzz_1e21_V_per_m2": -1.53, "asymmetry": 0.01, "isotope": "33S", "quadrupole_coupling_size_MHz": 2.57, "highest_NQR_line_MHz": 1.28}, "S4": {"Vzz_1e21_V_per_m2": -2.31, "asymmetry": 0.39, "isotope": "33S", "quadrupole_coupling_size_MHz": 3.87, "highest_NQR_line_MHz": 1.98}}}, "structure": {"cell": {"a": 12.089, "b": 3.898, "c": 14.626, "beta": 113.46}, "sites": [["Bi", "4i", 0.1619, 0, 0.366], ["Bi", "4i", 0.1995, 0, 0.8588], ["Rh", "2a", 0, 0, 0], ["Rh", "2d", 0, 0.5, 0.5], ["S", "4i", 0.14, 0, 0.5418], ["S", "4i", 0.1533, 0, 0.1615], ["S", "4i", 0.3883, 0, 0.0329], ["S", "4i", 0.4937, 0, 0.3345]], "relaxed_in": "r²SCAN", "starting_structure": "a calculated one from the Open Quantum Materials Database"}, "ground_state": {"method": "r²SCAN", "program": "dft", "energy_above_hull_meV_per_atom": 105, "magnetic_order": "antiferromagnetic"}, "notes_on_the_results": {"notes": ["By Löwdin's projections, Bi1's p orbital along the axis of Vzz holds 0.77 electrons, and the two across it 0.74 each on average; Bi2's p orbital along the axis of Vzz holds 0.82 electrons, and the two across it 0.73 each on average. These counts move charge from anions to cations, so they compare only between sites with like neighbours, and to about 0.03 electron. In our tests an imbalance of under 0.2 electron followed the gradient poorly.", "At Rh1, Rh2, S1, S2, S3 and S4, a coarser mesh of k-points may change the gradient by up to a quarter, or by 0.04 × 10²¹ V/m² where it is small.", "The remaining notes are on the crystal's structure and ground state.", "DFT often gives a metal weak moments that the real one lacks, so this one's may not be real.", "The ground state's bands, in r²SCAN, touch or overlap only slightly, and that functional can close a real gap.", "Spin–orbit coupling takes the ground state's density of states at the Fermi level from 0.18 to 0.33 per eV per atom.", "Spin–orbit coupling takes the ground state's largest spin moment from 0.46 to 0.32 μB."]}, "run_times": {"this_property": ["r²SCAN single point with electric field gradients, 2 runs (28 atoms, spin-polarised, 800 eV cutoff): 2.8 min (84 k-points) and 5.1 min (168 k-points) on 16 vCPUs (AMD EPYC).", "r²SCAN single point (28 atoms, 300 k-points, spin-polarised): 2.1 min on 16 vCPUs (AMD EPYC).", "Together these used 2.7 vCPU-hours."]}}